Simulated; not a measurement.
{"formula": "Mg3Sn5", "space_group": "P4/mmm", "property": "relaxed structure and formation energy", "method": {"name": "r²SCAN", "program": "dft", "known_error": "On alloys and other crystals with few anions or none in our tests, it missed measured formation enthalpies by 0.05 eV per atom and volumes by 1.5% on average. Its competing phases and elements may have used any of our builds. Put on one zero, their energies agreed within 0.13 meV per atom in nine of ten, but about one magnetic run in fifty ended in another state."}, "notes": ["A learned potential took the relaxation's first steps, and DFT finished it. No distortion of lower symmetry was looked for, except any that an order of spins or orbitals brings, so the crystal may be unstable against one.", "The values with spin–orbit coupling rest on a further run, with no atom moved. All the others leave it out.", "The hull is built from a list of measured and predicted phases of these elements, in the same method. Most of those were relaxed by a learned potential and then loosely by DFT, which in a few left the potential's cell as it was.", "The states at the Fermi level are averaged over about 0.1 eV.", "A label such as Mg1 counts that element's sites, in the structure's order.", "The formation energy is relative to hcp Mg and grey Sn.", "r²SCAN puts grey tin, the reference for Sn, about 0.1 eV per atom too far below white tin, the metal (against the real difference in Mehl et al., arXiv:2010.07168). So a metal's formation energy can be about 0.1 eV too high for each Sn atom, as our fit to measured intermetallics also finds, with a wide scatter. That changes its energy above the hull only where elemental Sn is a competing phase."], "caution": "Some of these results are doubtful; see the notes after them.", "values": {"formation_energy_eV_per_atom": 0.018, "energy_above_hull_meV_per_atom": 164, "cohesive_energy_eV_per_atom": 2.66, "band_gap_eV": 0.0, "states_at_fermi_level_per_eV_per_atom": 0.46, "unenhanced_sommerfeld_coefficient_mJ_per_K2_per_mol_of_atoms": 1.08, "density_g_per_cm3": 5.66, "volume_Å3_per_atom": 24.46, "magnetic_order": "none", "formation_energy_with_spin_orbit_eV_per_atom": 0.02, "band_gap_with_spin_orbit_eV": 0.0, "states_at_fermi_level_with_spin_orbit_per_eV_per_atom": 0.45, "dimensions_of_bonding": 3, "is_polar": false, "nearest_neighbours_Å": {"Mg–Sn": 3.15}, "neighbours": {"Mg1": "8 Sn at 3.16 Å and 4 Mg at 3.36 Å", "Mg2": "8 Sn at 3.15 Å and 4 Mg at 3.36 Å", "Sn1": "8 Mg at 3.15 Å and 4 Sn at 3.36 Å [cuboctahedron]", "Sn2": "4 Mg at 3.15 Å and 8 Sn (4 at 3.36 and 4 at 3.41 Å) [cuboctahedron]", "Sn3": "4 Mg at 3.16 Å and 8 Sn (4 at 3.36 and 4 at 3.41 Å) [cuboctahedron]"}, "lowest_mixture_of_other_formulas": [{"formula": "Mg2Sn", "space_group": "Fm-3m", "share_of_atoms": 0.562, "formation_energy_eV_per_atom": -0.26, "structure_is_from": "the Materials Project"}, {"formula": "Sn", "share_of_atoms": 0.438}], "energy_above_that_mixture_meV_per_atom": 164}, "structure": {"cell": {"a": 3.365, "c": 17.282}, "sites": [["Mg", "1a", 0, 0, 0], ["Mg", "2h", 0.5, 0.5, 0.3807], ["Sn", "1b", 0, 0, 0.5], ["Sn", "2g", 0, 0, 0.2616], ["Sn", "2h", 0.5, 0.5, 0.1202]], "relaxed_in": "r²SCAN", "before_relaxation": {"source": "a calculated one from the Alexandria database", "space_group": "P4/mmm", "cell": {"a": 3.392, "c": 17.283}, "sites": [["Mg", "1a", 0, 0, 0], ["Mg", "2h", 0.5, 0.5, 0.3817], ["Sn", "1b", 0, 0, 0.5], ["Sn", "2g", 0, 0, 0.2602], ["Sn", "2h", 0.5, 0.5, 0.1208]]}}, "notes_on_the_results": {"notes": ["Another structure of this formula, one built by analogy with a form of Sr₃Sn₅, in space group Cmmm, lies 2 meV per atom below the crystal, which counts as a tie, and has nearly the same volume.", "No moments survive from a start with parallel spins."]}, "run_times": {"relaxation_and_ground_state": ["The learned potential PET-MAD, first guess at the structure, which DFT may not use (8 atoms): 14 s on 4 vCPUs (AMD EPYC).", "r²SCAN single point, 3 runs (8 atoms): from 10 s (50 k-points, spin-polarised) to 22 s (162 k-points, spin-polarised, light settings) on 4 vCPUs (Intel Xeon), summing to 44 s.", "r²SCAN relaxation (8 atoms, 196 k-points, 7 steps): 32 s on 4 vCPUs (Intel Xeon).", "r²SCAN relaxation (8 atoms, 484 k-points, 12 steps): 22 s on 16 vCPUs (Intel Xeon).", "r²SCAN single point with band energies (8 atoms, 256 k-points, bands at 141 k-points): 9 s on 16 vCPUs (Intel Xeon).", "r²SCAN single point with density of states (8 atoms, 98 k-points, 784-point k-mesh for the density of states): 37 s on 4 vCPUs (Intel Xeon).", "r²SCAN+SOC single point with density of states (8 atoms, 98 k-points, 784-point k-mesh for the density of states): 20 s on 16 vCPUs (Intel Xeon).", "Together these used 22 vCPU-minutes."]}}